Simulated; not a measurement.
{"formula": "AgZn8Ga2", "space_group": "C2/m", "property": "Bader charges", "method": {"name": "r²SCAN, with Bader's analysis of the density", "program": "our DFT code", "known_error": "In our tests on over 100 crystals, our DFT code's and VASP's mean charges of an element differed by 0.01 e in the median, and by about 0.3 e at most, in perchlorates, where our DFT code's match a calculation with all the electrons."}, "notes": ["A Bader charge is not an oxidation state: in a salt it's usually smaller, and in an alloy it also counts how the atoms share the space.", "Our own script averages the atoms' charges, and gives any maximum of the density on a bond between two like atoms of a non-metal or metalloid to those atoms.", "Electrons between the atoms, as in an electride, count as an atom's unless the density has a maximum there."], "structure": {"cell": {"a": 6.674, "b": 12.562, "c": 4.42, "beta": 107.24}, "sites": [["Ag", "2a", 0, 0, 0], ["Zn", "4g", 0, 0.2121, 0], ["Zn", "4i", 0.4051, 0, 0.2111], ["Zn", "8j", 0.2081, 0.1073, 0.6555], ["Ga", "4h", 0, 0.3011, 0.5]], "relaxed_in": "r²SCAN", "starting_structure": "a calculated one from the Alexandria database"}, "values": {"mean_charges_e": {"Ag": -0.43, "Zn": 0.1, "Ga": -0.19}, "mean_basin_volumes_Å3": {"Ag": 18.9, "Zn": 15.3, "Ga": 18.0}}, "ground_state": {"method": "r²SCAN", "program": "our DFT code", "energy_above_hull_meV_per_atom": 114, "magnetic_order": "none"}, "run_times": {"this_property": ["Our DFT code, r²SCAN single point with Bader charges (11 atoms, 480 k-points): 12 s on 16 vCPUs (AMD EPYC)."]}}